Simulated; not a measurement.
{"formula": "Sr3CoIrO6", "space_group": "C2/c", "property": "magnetic ordering temperature, exchange couplings and magnons", "method": {"name": "r²SCAN+U (U = 2.3 eV on Co) fit to collinear orders' energies, with a classical Monte Carlo", "program": "The DFT code and UppASD 6.0.2", "known_error": "On oxides and fluorides with a U it was mostly too low, and came within a quarter of the measured ordering temperature for 7 of 9 in our first test but only 1 of 11 in a second, where it gave 0.1 to 2 times the measured one, and it was far too high for a ferromagnetic iodide."}, "notes": ["These values belong to the calculated collinear order, which may well not be the real one, and another order would have others.", "The couplings are from the energies of collinear orders, with the relaxed crystal held. 24 runs were made, in cells of up to 44 atoms. The k-meshes have 36 to 75 points.", "The model leaves out anisotropy, which can hold a collinear order against a small gain.", "The Curie–Weiss temperature is much rougher than an ordering temperature, and can have the wrong sign where couplings compete.", "A coupling's neighbours are the number of such pairs that an atom of its first site has, on average.", "With a U the couplings and magnons may still be too strong. Classical spins order too low, which can hide that in the temperature.", "The values leave out spin–orbit coupling.", "The remaining notes are on the crystal's structure and ground state.", "The ground state's two gaps alone don't show whether spin–orbit coupling has inverted the bands.", "The magnetic orders were compared without spin–orbit coupling, which is strong on Ir, and can change which is lowest.", "r²SCAN+U can choose the wrong magnetic order, or give one to a crystal that really has none.", "With a U, an order of the d orbitals can distort a crystal far more than it really does."], "caution": "Some of these results are doubtful; see the notes after them.", "values": {"curie_temperature_K": null, "mean_field_temperature_K": 107, "curie_weiss_temperature_K": 77, "model_keeps_the_order": false, "magnon_bandwidth_meV": null, "mean_spins_with_what_they_induce_μB": {"Co": 3.0, "Ir": 1.0}, "chief_couplings": [{"pair": "Co–Ir", "distance_Å": 2.79, "neighbours": 2, "J_meV": 9.7}, {"pair": "Co–Ir", "distance_Å": 5.59, "neighbours": 2, "J_meV": -0.19}, {"pair": "Co–Ir", "distance_Å": 5.59, "neighbours": 2, "J_meV": -0.11}, {"pair": "Co–Ir", "distance_Å": 5.69, "neighbours": 2, "J_meV": -0.21}, {"pair": "Ir–Ir", "distance_Å": 5.59, "neighbours": 2, "J_meV": 3.1}, {"pair": "Ir–Ir", "distance_Å": 5.83, "neighbours": 4, "J_meV": 0.7}, {"pair": "Ir–Ir", "distance_Å": 5.89, "neighbours": 2, "J_meV": -0.09}, {"pair": "Ir–Ir", "distance_Å": 6.61, "neighbours": 2, "J_meV": 0.35}, {"pair": "Ir–Ir", "distance_Å": 6.72, "neighbours": 2, "J_meV": 0.42}, {"pair": "Ir–Ir", "distance_Å": 6.72, "neighbours": 2, "J_meV": -0.35}, {"pair": "Co–Co", "distance_Å": 5.59, "neighbours": 2, "J_meV": 4.7}, {"pair": "Co–Co", "distance_Å": 5.73, "neighbours": 2, "J_meV": -0.15}, {"pair": "Co–Co", "distance_Å": 5.89, "neighbours": 2, "J_meV": -0.05}, {"pair": "Co–Co", "distance_Å": 5.94, "neighbours": 2, "J_meV": 0.11}, {"pair": "Co–Co", "distance_Å": 6.61, "neighbours": 2, "J_meV": -0.12}, {"pair": "Co–Co", "distance_Å": 6.72, "neighbours": 4, "J_meV": -0.06}]}, "structure": {"cell": {"a": 9.39, "b": 9.62, "c": 6.605, "beta": 93.19}, "sites": [["Sr", "4e", 0, 0.113, 0.25], ["Sr", "8f", 0.1822, 0.4308, 0.3826], ["Co", "4e", 0, 0.7436, 0.25], ["Ir", "4c", 0.25, 0.25, 0], ["O", "8f", 0.0564, 0.3453, 0.0289], ["O", "8f", 0.1267, 0.0889, 0.9073], ["O", "8f", 0.2289, 0.3189, 0.7141]], "relaxed_in": "r²SCAN+U (U = 2.3 eV on Co)", "starting_structure": "a calculated one from the Materials Cloud three-dimensional crystals database, as copied in the data set Massive Atomic Diversity"}, "ground_state": {"method": "r²SCAN+U", "program": "dft", "energy_above_hull_meV_per_atom": 0, "magnetic_order": "ferromagnetic", "kind_of_order_is_decided_in_this_method": false}, "notes_on_the_results": {"notes": ["They are fitted to E = −Σ J e·e over pairs of unit vectors, so a positive J favours parallel spins. There are 16 couplings, out to 6.7 Å, which take in those of longer bonds. The fit misses the energies by 0.02 meV per spin, where those energies span 20 meV per spin.", "All of one atom's couplings add up to: Co +27.1, Ir +27.9 meV.", "Cooled in UppASD, the model ends in a spiral or canted state, 0.07 meV per spin below this order. That gain is 0.5% of the cooled state's energy. In that state the Co–Ir pairs at 5.59 Å that are parallel in this order have a mean cosine of −0.15, and the Ir–Ir pairs at 5.83 Å that are parallel in this order have a mean cosine of +0.42.", "In a classical Monte Carlo (UppASD) the cooled state orders at 20 K, against 107 K in mean field. Since that state isn't the collinear order that was calculated, only the mean-field figure, which is nearly the same for both, is given as a value. In two directions or three the order has next to no stiffness against a slow twist, since its couplings are weak there, or cancel. The Monte Carlo's figure then rests on what little holds the order together, and on the shape of the sample that was simulated, so it isn't given as a value. Whether and where the real crystal orders would also depend on quantum fluctuations and on the anisotropy, which is left out.", "With the same couplings, quantum spins that all had one S would have mean-field and Curie–Weiss temperatures (S + 1)/S times as large as these classical ones. But the model's moments differ in size, and if the real spins do too, no such factor holds.", "The remaining notes are on the crystal's structure and ground state.", "The crystal's relaxation began in space group R-3c with 22 atoms in the primitive cell, and didn't keep that symmetry.", "The magnetic order is undecided, since the lowest states are too close to rank with confidence.", "The crystal has moments on Ir, which has no U, and in our tests on such compounds the gap in r²SCAN+U was typically a third of HSE06's."]}, "run_times": {"this_property": ["r²SCAN+U single point, 24 runs (spin-polarised): from 13 s (22 atoms, 75 k-points) to 2.4 min (44 atoms, 40 k-points) on 16 vCPUs, summing to 19 min.", "UppASD, classical Heisenberg Monte Carlo temperature scan with the model's ground state (4 spins and 44 couplings per cell, supercells of some thousands of spins): 3.6 min on 16 vCPUs (AMD EPYC).", "Together these used 6.0 vCPU-hours."]}}